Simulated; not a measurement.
{"formula": "PbSe", "space_group": "Fm-3m", "property": "relaxed structure and ground state", "method": {"name": "LAK", "program": "VASP 6.6.1", "in_general": "The crystal is relaxed with density functional theory in VASP, a plane-wave PAW code, using LAK, a meta-GGA functional, with spin. DFT starts from a learned potential's guess (PET-MAD or PET-OMat) where that lies near the starting structure, and from the starting structure too where the guess goes far. A few collinear magnetic orders are tried wherever a moment survives, and the relaxation keeps the starting symmetry unless such an order lowers it. All this is at 0 K, for perfectly ordered crystals, without zero-point energy, spin–orbit coupling, a Hubbard U or long-range dispersion forces. VASP gives the energies, forces and stresses, and our own optimiser moves the atoms and the cell, with the stress corrected for the finite cutoff.", "caveats": ["Spin–orbit coupling, which is left out, may narrow or close this gap. In our tests on 186 insulators with lead, pooled over methods from PBE and r²SCAN to hybrids and G₀W₀, it took 0.3 eV off the gap in the median, and up to 1.4."]}, "values": {"volume_Å3_per_atom": 31.67, "density_g_per_cm3": 7.5, "formation_energy_eV_per_atom": -0.685, "band_gap_eV": 1.17, "least_direct_gap_eV": 1.17, "magnetic_order": "none"}, "structure": {"cell": {"a": 6.328}, "sites": [["Pb", "4a", 0, 0, 0], ["Se", "4b", 0.5, 0.5, 0.5]], "relaxed_in": "LAK", "starting_structure": "a measured one from the Crystallography Open Database", "before_relaxation": {"space_group": "Fm-3m", "cell": {"a": 6.121}, "sites": [["Pb", "4a", 0, 0, 0], ["Se", "4b", 0.5, 0.5, 0.5]]}}, "measured": ["Measured at 298 K: a = 6.121 Å (Noda et al., Acta Crystallographica C, 1987; COD 9011360). The relaxed volume is 10.5% larger."], "notes_on_the_results": {"notes": ["Relaxed PbSe: space group Fm-3m, 2 atoms in the primitive cell, 31.67 Å³ per atom, 7.50 g/cm³", "Neighbours: Pb has 6 Se at 3.16 Å [PbSe₆ octahedron]. Se has 6 Pb at 3.16 Å.", "Formation energy: −0.685 eV per atom, from fcc Pb (space group Fm-3m) and trigonal Se (space group P3_121).", "Magnetism: no moments survive from a start with parallel spins.", "Band gap (LAK): 1.17 eV, direct, at L. Spin–orbit coupling, which is left out, may narrow or close this gap. In our tests on 186 insulators with lead, pooled over methods from PBE and r²SCAN to hybrids and G₀W₀, it took 0.3 eV off the gap in the median, and up to 1.4."]}, "run_times": {"this_calculation": ["VASP, LAK single point (2 atoms, 5×5×5 k-mesh, spin-polarised, light settings): 27 s on 4 vCPUs (AMD EPYC).", "The learned potential PET-OMat, finite-difference Hessian to precondition DFT's relaxation, 3 runs (2 atoms): 8 to 9 s each on 4 vCPUs (AMD EPYC), summing to 26 s.", "VASP, LAK relaxation, 3 runs (2 atoms): from 76 s (4×4×4 k-mesh, 3 steps) to 99 s (7×7×7 k-mesh, 3 steps) on 4 vCPUs (AMD EPYC), summing to 4.3 min.", "VASP, LAK single point with band energies (2 atoms, 5×5×5 k-mesh, bands at 60 k-points): 67 s on 4 vCPUs (AMD EPYC).", "Together these used 25 vCPU-minutes."]}}